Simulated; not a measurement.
{"formula": "YScRu2", "space_group": "Fm-3m", "property": "orbital make-up of the electronic states", "method": {"name": "r²SCAN, with Löwdin's projections of the states", "program": "our DFT code", "known_error": "In our tests on 61 crystals, our DFT code and VASP agreed within 0.05 eV on a centre and 1 point on a share nine times in ten, but another choice of orbitals often changes a share by 10 to 60% of itself, and typically moves a centre by 0.1 eV, or by 0.3 for an early metal's d and 0.7 for a metal's p."}, "notes": ["Our DFT code projects the states on free atoms' orbitals, made orthogonal by Löwdin's method, and our own script averages over energy, so counts and shares are approximate.", "A shell's centre is the mean energy of the middle 80% of its filled states, over all its element's atoms, and its marks are the means around their 10% and 90% points. Its count includes its share of the bonds, so a formally empty shell has one too.", "Energies are from the Fermi level, and states are counted down to −12 eV, or −17 for Y 4d and Sc 3d. A shell may have gaps between its marks, so its centre is a mean and needn't be a level. Weight in a distant band can pull a mark far out, and the centre too.", "Densities of states are of both spins, and are converged to about 5%, except beside narrow peaks and in dips. Those at the Fermi level are averaged over about 0.1 eV, so beside a steep edge they take in its tail.", "The rest of the states lies in shells that aren't named, such as most elements' outer s, or in no orbital, as between the atoms. Most metals' empty p shells aren't projected on, so their neighbours' counts and shares take in part of that weight.", "The d shells of Y and Sc are wide enough to take in part of the neighbours' states, so their weight in the filled states and at the Fermi level can be too high."], "values": {"filled_shells": {"Y 4d": {"electrons_per_atom": 2.2, "centre_eV": -2.0, "lower_mark_eV": -3.2, "upper_mark_eV": -0.5}, "Sc 3d": {"electrons_per_atom": 1.7, "centre_eV": -1.61, "lower_mark_eV": -2.9, "upper_mark_eV": -0.4}, "Ru 4d": {"electrons_per_atom": 7.5, "centre_eV": -1.53, "lower_mark_eV": -2.8, "upper_mark_eV": -0.5}}, "states_at_the_fermi_level_per_eV_per_atom": 0.64, "mean_states_per_eV_per_atom_in_ranges_from_the_fermi_level": {"−1.5 to 0 eV": 1.6, "−0.3 to 0 eV": 1.04, "0 to 0.3 eV": 0.51, "0 to 1.5 eV": 0.34}, "shares_at_the_fermi_level_percent": {"Ru 4d": 52, "Y 4d": 16, "Sc 3d": 14, "the rest": 18}, "states_at_the_fermi_level_per_eV_per_atom_of_its_element": {"Y 4d": 0.41, "Sc 3d": 0.35, "Ru 4d": 0.66}}, "structure": {"cell": {"a": 6.584}, "sites": [["Y", "4a", 0, 0, 0], ["Sc", "4b", 0.5, 0.5, 0.5], ["Ru", "8c", 0.25, 0.25, 0.25]], "relaxed_in": "r²SCAN", "starting_structure": "a calculated one from the Alexandria database"}, "ground_state": {"method": "r²SCAN", "program": "our DFT code", "energy_above_hull_meV_per_atom": 44, "magnetic_order": "none"}, "notes_on_the_results": {"notes": ["Within 1.5 eV of the Fermi level the density of states, per eV and atom and averaged over about 0.1 eV, is highest (2.31) at −0.80 eV. It stays above half of that from −2.43 to −0.18 eV, which reaches beyond those 1.5 eV. Within 1.5 eV of the Fermi level it is lowest (0.16) at +1.15 eV."]}, "run_times": {"this_property": ["Our DFT code, r²SCAN single point with density of states (4 atoms, 9×9×9 k-mesh, 17×17×17 k-mesh for the density of states): 8 s on 4 vCPUs (AMD EPYC)."]}}